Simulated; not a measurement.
{"formula": "CdP2", "space_group": "Pna2_1", "property": "point defect", "of": {"defect": "Ge on P's site", "site": ["P", "4a", 0.12, 0.4409, 0.3456]}, "method": {"name": "r²SCAN supercell at one k-point, searched from several starting structures in PBEsol, corrected for its size, and set against HSE06's band edges", "program": "VASP 6.6.1, with our DFT code for the band edges and the permittivity, and pydefect 0.10.1 for the correction", "known_error": "Twenty-four acceptors' levels were 0.26 eV from measured ones on average, and mostly too deep; formation energies were 0.5 eV off for Schottky and Frenkel pairs, nearly all in halides, and a like calculation of neutral oxygen vacancies was 0.8 eV off."}, "notes": ["The remaining notes are on the crystal's structure and ground state.", "The gap in r²SCAN is typically 20 to 30% too narrow, by our tests."], "caution": "Some of these results are doubtful; see the notes after them.", "structure": {"cell": {"a": 9.931, "b": 5.434, "c": 5.202}, "sites": [["Cd", "4a", 0.1522, 0.1009, 0], ["P", "4a", 0.0065, 0.726, 0.1489], ["P", "4a", 0.12, 0.4409, 0.3456]], "relaxed_in": "r²SCAN", "starting_structure": "a measured one from the Crystallography Open Database"}, "values": {"host_band_gap_eV": 2.11, "stable_charges": [1, 0, -1], "transition_levels": [{"charges": "+1/0", "above_valence_band_eV": 0.09, "below_conduction_band_eV": 2.03}, {"charges": "0/-1", "above_valence_band_eV": 0.72, "below_conduction_band_eV": 1.39}], "formation_energy_with_fermi_level_at_valence_band_top_eV": {"+1": 0.99, "0": 1.08, "-1": 1.8}, "formation_energy_with_fermi_level_in_mid_gap_eV": 0.74, "growth_for_these_energies": {"favours_the_defect": "most", "chemical_potentials_from_elements_at_0_K_eV": {"Ge": -0.07, "P": -0.27}, "in_equilibrium_with": ["solid Cd₃P₂ from the Materials Project", "solid CdGeP₂ from the Materials Project"]}, "unpaired_electrons": {"+1": 0, "0": 1, "-1": 0}, "capture_of_a_carrier": {"charge_before": 0, "captures": "electron", "zero_phonon_line_eV": 1.39, "relaxation_energy_eV": 0.17, "mean_phonon_energy_meV": 22, "huang_rhys_factor": 7.7, "classical_barrier_to_nonradiative_capture_eV": 2.22, "emission_peak_if_radiative_eV": 1.22, "emission_width_at_300_K_eV": 0.23}}, "ground_state": {"method": "r²SCAN", "program": "our DFT code", "energy_above_hull_meV_per_atom": 0, "magnetic_order": "none"}, "notes_on_the_results": {"notes": ["Charges from +1 to −1 were calculated, in a supercell of 48 atoms whose images lie 10.9 Å apart. There, at one mean-value k-point, away from Γ, VASP relaxed eight defect structures with PBEsol, and then, with r²SCAN, the best at each charge that the defect held. A relaxation stops, often at its first step in the second functional, once it is predicted to gain under 4 meV more in the first or 8 meV in the second, and that gain is counted. One that runs out of steps may have up to 50 meV left. The size correction (after Kumagai and Oba) uses a static permittivity of 10.4 to 11.0 by axis. Of two sites it is on the one that is lowest at a charge of −1, by 0.09 eV in PBEsol. Its other charges were started only there, and on another site its levels may differ.", "Aligned by the mean electrostatic potential, HSE06's valence-band top lies 0.28 eV below r²SCAN's, and its conduction-band bottom 0.20 eV above r²SCAN's, whose gap is 1.64 eV with the supercell's settings. Unless it is said below, a deep level stays put while those edges move, so its depth changes by that edge's shift.", "At a charge of −1, it has 2 P at 2.33 Å and 2 Cd at 2.54 to 2.57 Å, where P had 2 P at 2.17 to 2.21 Å and 2 Cd at 2.55 to 2.60 Å. At a charge of 0, with one unpaired electron and 37% of the atoms' spin on one Ge, it has 2 P at 2.32 Å and 2 Cd at 2.65 Å, where P had 2 P at 2.17 to 2.21 Å and 2 Cd at 2.55 to 2.60 Å. At a charge of +1, it has 2 P at 2.27 Å and 1 Cd at 2.62 Å, where P had 2 P at 2.17 to 2.21 Å and 2 Cd at 2.55 to 2.60 Å, and lies 0.7 Å off the site.", "At a charge of 0 the defect can capture an electron from the conduction-band bottom, which frees 1.39 eV. The atoms then move, by 2.4 amu^½ Å in mass-weighted distance, and give 0.17 eV to phonons, so the emission peaks at 1.22 eV. Of that relaxation, 0.03 eV is the correction for the cell's size, mostly for the ions' polarisation beyond it. The motion and its forces are only those within the cell. By the forces that set off that motion, the phonons' mean energy is 22 meV, and so the Huang–Rhys factor is 7.7. That makes the band 0.14 eV wide at half its height in the cold, and 0.23 eV at 300 K. The two states' parabolas cross 2.2 eV up, which is the classical barrier to capture without light. Any error in HSE06's gap passes into these energies. Stiff modes rule the phonons' mean energy, so the Huang–Rhys factor is a lower bound. In our tests in GaN, this method's emission peaks were 0.15 to 0.9 eV too low.", "With the Fermi level less than 0.31 eV below the conduction-band bottom its energy is below zero, so it would form until it had pushed the Fermi level back.", "The level (+1/0) lies inside r²SCAN's own valence band, and would leave the gap if it moved with that edge to HSE06's. The level (+1/0) lies so near the valence-band top that the charge +1 may not be stable. Only the nearest neighbours are listed, so longer bonds may be left out.", "Another form of this crystal is 1 meV per atom lower, so this one may be unstable to a distortion that this supercell can't hold."]}, "run_times": {"this_property": ["Our DFT code, r²SCAN single point (12 atoms, 36 k-points): 11 s on 4 vCPUs (AMD EPYC).", "Our DFT code, HSE06 single point with band energies (12 atoms, 54 k-points, bands at 8 k-points): 2.1 min on 16 vCPUs (AMD EPYC).", "Our DFT code, r²SCAN single point with band energies (12 atoms, 64 k-points, bands at 4 k-points): 14 s on 4 vCPUs (AMD EPYC).", "Our DFT code, r²SCAN DFPT Γ-point phonons, permittivity and Born charges with their ground state (12 atoms, 75 k-points, 75-point k-mesh for the density and further k-points of its own for the field's response): 48 s on 16 vCPUs (AMD EPYC).", "pydefect, finite-size charge corrections, 9 runs: 2 s each on 4 vCPUs (AMD EPYC), summing to 18 s.", "Its runs, timed or not, include those on the perfect crystal, and any on an element, but not those behind its hull of competing phases."]}}